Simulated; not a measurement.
{"formula": "Tl4CdI6", "space_group": "P4/mnc", "property": "Bader charges", "method": {"name": "r²SCAN+rVV10, with Bader's analysis of the density", "program": "our DFT code", "known_error": "In our tests on over 100 crystals, our DFT code's and VASP's mean charges of an element differed by 0.01 e in the median, and by about 0.3 e at most, in perchlorates, where our DFT code's match a calculation with all the electrons."}, "notes": ["Sites are numbered by element in the order of the structure's list, and are given only where an element's atoms differ by 0.05 e or more.", "A Bader charge is not an oxidation state: in a salt it's usually smaller, and in an alloy it also counts how the atoms share the space.", "Our own script averages the atoms' charges, and gives any maximum of the density on a bond between two like atoms of a non-metal or metalloid to those atoms.", "The values leave out spin–orbit coupling.", "The remaining notes are on the crystal's structure and ground state.", "Without spin–orbit coupling, the gap in r²SCAN+rVV10 of a halide of Tl or Pb is typically about 10% too narrow.", "With spin–orbit coupling a gap in r²SCAN+rVV10 is usually too narrow, so it needn't be nearer the real one than the gap without."], "caution": "The crystal's structure or ground state is in some doubt; see the notes after the results.", "structure": {"cell": {"a": 9.102, "c": 9.706}, "sites": [["Tl", "8g", 0.1457, 0.6457, 0.25], ["Cd", "2a", 0, 0, 0], ["I", "4e", 0, 0, 0.2933], ["I", "8h", 0.1417, 0.3122, 0]], "relaxed_in": "r²SCAN+rVV10", "starting_structure": "a measured one from the Crystallography Open Database"}, "values": {"mean_charges_e": {"Tl": 0.6, "Cd": 0.87, "I": -0.55}, "charges_of_unlike_sites_e": {"I1": -0.49, "I2": -0.57}, "mean_basin_volumes_Å3": {"Tl": 30.9, "Cd": 18.8, "I": 43.3}}, "ground_state": {"method": "r²SCAN+rVV10", "program": "our DFT code", "energy_above_hull_meV_per_atom": 0, "magnetic_order": "none"}, "notes_on_the_results": {"notes": ["The remaining notes are on the crystal's structure and ground state.", "The ground state's band edges weren't searched for again with spin–orbit coupling, so its gap with that may be too wide."]}, "run_times": {"this_property": ["Our DFT code, r²SCAN+rVV10 single point with Bader charges (22 atoms, 54 k-points): 21 s on 16 vCPUs (AMD EPYC)."]}}